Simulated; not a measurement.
{"subject": "GaAlAs₂ with C on 6.25% of the Ga sites (6.8×10²⁰ cm⁻³)", "series": ["Dopants on 6.25% of the Ga sites of GaAlAs₂ (6.8×10²⁰ cm⁻³)", "C on Ga in GaAlAs₂"], "host": {"name": "GaAlAs₂", "space_group": "P-4m2", "conventional_vectors_ang": {"a": [0.0, -4.014, 0.0], "b": [4.014, 0.0, 0.0], "c": [0.0, 0.0, 5.669]}, "about": "Its lattice was relaxed beforehand in our DFT code, with r²SCAN. It's an ordered model of an alloy whose real crystals are usually disordered.", "conduction_edge_at": "R", "valence_edge_at": "Γ"}, "cell": {"about": "One neutral dopant in a periodic cell with the undoped lattice, so the dopants form an ordered array, all of them substitutional, with no pairs, clusters or compensating defects. It doesn't show whether so much can be dissolved, or how much of it would be active in a real sample. In particular, one neutral dopant can't form a negative DX centre by taking another's electron.", "formula": "Ga15Al16As32C", "nearest_dopants_apart_ang": 11.4, "vectors_ang": [[8.028, 8.028, 0.0], [-8.028, 8.028, 0.0], [0.0, 8.028, 11.338]]}, "structure": {"method": "r²SCAN in VASP 6.6.1 (our patched build), on a k-mesh of 3×3×3, through Γ, with our own optimiser. PBEsol first relaxed 6 starts with no symmetry in a cell of 64 atoms: the dopant on its site, with its neighbours moved out or in, with a bond broken in either of two ways, and shaken. r²SCAN then relaxed the lowest few there, each with the symmetry that it nearly had, and the best once more with no symmetry and a bond stretched. A form with less symmetry is taken only if it's lower by about 0.03 eV. In r²SCAN, a dopant whose valence differs from the replaced atom's began with a moment, and unless one is given lost it, or was lower without it. A hybrid's own relaxation, which wasn't run, might trap a carrier that this leaves free.", "site": "Ga site, beside 4 As", "point_group": "-42m", "keeps_the_site's_symmetry": true, "dopant's_move_ang": 0.0, "bonds_ang": ["As 2.167", "As 2.167", "As 2.167", "As 2.167"], "the_replaced_atom's_bonds_ang": ["As 2.460", "As 2.460", "As 2.460", "As 2.460"], "atoms_near_the_dopant_ang": ["C 0.000 0.000 0.000", "As 0.000 1.768 1.253", "As -1.768 0.000 -1.253", "As 1.768 0.000 -1.253", "As 0.000 -1.768 1.253", "Al 1.977 1.953 2.779", "Al 1.952 -1.977 -2.779", "Al -1.952 1.977 -2.779", "Al 1.952 1.977 -2.779", "Al -1.977 -1.952 2.779", "Al -1.977 1.953 2.779", "Al -1.952 -1.977 -2.779", "Al 1.977 -1.952 2.779", "Ga 0.000 3.933 -0.018", "Ga 3.933 0.000 0.018", "Ga -3.933 0.000 0.018", "Ga 0.000 -3.933 -0.018"]}, "lattice_strain": {"method": "r²SCAN in VASP 6.6.1 (our patched build): the doped cell's stress, less the undoped cell's and corrected for the plane waves' cutoff and the forces left on its atoms, over the host's stiffness. This is the strain that would free the cell, to first order, averaged over the dopant's orientations. It includes the free carriers' own effect. The bands below are at the undoped lattice, and the gap's further change is the undoped host's under this strain, in r²SCAN.", "known_error": "Against measured lattices, for 17 dopants in Si, Ge, diamond, GaAs, GaSb and two oxides, the median error in the strain over the dopants' density was 0.25 Å³, or 9%, with every sign right, which passed our check. In those oxides, Nb's in SrTiO₃ was 1% too large, and Sn's in In₂O₃ 37% too small. It has no layered host.", "mean_linear_strain_percent": -0.444, "by_axis_percent": {"across c": -0.425, "along c": -0.484}, "linear_strain_over_the_dopants'_density_ang3": -6.5, "gap's_further_change_eV": 0.045}, "bands": {"method": "Each method is a self-consistent run in VASP 6.6.1 (our patched build) on the structure above, with a Gaussian smearing of 0.08 eV and no spin–orbit coupling. Our own script unfolds its orbitals by projecting them on the host's Bloch states. A doped cell's band edge is where most of the weight of the host's edge state has gone, so the dopant's own states may lie in the gap beyond it. Where the dopant splits degenerate states, an edge or valley is the mean of those that fold onto one k-point of the cell. Changes are from the same cell with no dopant, and an edge's own shift is against the mean potential at the cores of the host's atoms beyond the dopant's neighbours. A share on an atom is that of the weight within all the atoms' spheres. Carriers count as free where over half of their orbital (or 35%, if that gives a whole number of them) lies on the host's few states nearest the edge, or nearly all on its nearest dozen, and the edge itself holds some. Two filled orbitals that share one such state evenly count as one. The plane waves reach 430 eV, with the PAW files Al_GW, As_GW, C_GW and Ga_d_GW. Levels are from the doped cell's valence edge, and their ranges are over the k-points that were run. The dopant's own are the states with over a quarter of their weight on it, within the energies that were looked at. For these levels, an edge that isn't well defined is taken as the undoped cell's, aligned by the potential at the cores, or, in a cell with no free carriers or partly filled band, as its lowest empty level, if that is higher.", "known_error": "Which of a dopant's carriers are bound, and its own levels, weren't checked against measurements, and one dopant in a cell can't be a mixture of charge states. Mo on 6.25% of In₂O₃'s In sites has no free electrons here in HSE06, though measured Mo-doped films have 2 to 5×10²⁰ cm⁻³. In our tests on F in ZnO and Al in Si, a cutoff of 620 eV with finer grids moved the meta-GGAs' change of gap, Fermi level and mass by at most 1%. For Al in 54 atoms of Si, a finer k-mesh moved HSE06's by 3%, 1% and under 1%. The array's shape matters. For 147 dopants in two shapes of cell, scaled to one concentration, r²SCAN's change of gap differed by a median of 0.012 eV (28% of it), and for one in ten by over 0.04 eV, or more than its own size. ", "r²SCAN, a meta-GGA": {"k_mesh": "5×5×5, through Γ", "spin": "It was started with a moment, and the array's moments are all parallel. An edge's level is the two spins' mean.", "outcome": "It gives no free carriers to the host's bands. The Fermi level lies in a partly filled band of the dopant's own making.", "moment_bohr_magnetons": {"in_the_dopant's_sphere": 0.07, "in_its_neighbours'": 0.09}, "undoped_gap_eV": 1.448, "conduction_edge": {"note": "It isn't well defined, since the dopant spreads its weight over levels that lie well apart.", "split_in_the_majority_spin_between": [{"shift_eV": -0.951, "weight_percent": 19}, {"shift_eV": -0.079, "weight_percent": 45}, {"shift_eV": 0.056, "weight_percent": 17}]}, "valence_edge": {"shift_eV": -0.013, "weight_kept_percent": 97, "on_the_dopant_percent": 0.5, "minority_spin_over_majority_eV": 0.007}, "next_valleys": [{"band": "conduction", "at": "Γ", "from_the_edge_when_undoped_eV": 0.074, "change_eV": null}, {"band": "conduction", "at": "0.94 of the way from Γ to M", "from_the_edge_when_undoped_eV": 0.304, "change_eV": null}], "impurity_bands_in_the_gap": [{"spin": "majority", "mean_eV": 1.04, "range_eV": [0.51, 1.19], "filled_percent": 73, "on_the_dopant_percent": 20, "on_its_neighbours_percent": 35, "can_hold_electrons": 1}, {"spin": "minority", "mean_eV": 1.17, "range_eV": [0.62, 1.33], "filled_percent": 27, "on_the_dopant_percent": 20, "on_its_neighbours_percent": 33, "can_hold_electrons": 1}], "energies_looked_at_eV": [-1.2, 4.5]}, "TASK, a meta-GGA made for band gaps": {"k_mesh": "5×5×5, through Γ", "spin": "It was started with a moment, and the array's moments are all parallel. An edge's level is the two spins' mean.", "outcome": "It gives no free carriers to the host's bands. The Fermi level lies in a partly filled band of the dopant's own making.", "moment_bohr_magnetons": {"cell": 0.75, "in_the_dopant's_sphere": 0.12, "in_its_neighbours'": 0.15}, "undoped_gap_eV": 1.996, "conduction_edge": {"note": "It isn't well defined, since the dopant spreads its weight over levels that lie well apart.", "split_in_the_majority_spin_between": [{"shift_eV": -1.184, "weight_percent": 17}, {"shift_eV": -0.1, "weight_percent": 44}, {"shift_eV": 0.108, "weight_percent": 17}]}, "valence_edge": {"shift_eV": -0.003, "weight_kept_percent": 97, "on_the_dopant_percent": 0.5, "minority_spin_over_majority_eV": 0.014}, "next_valleys": [{"band": "conduction", "at": "Γ", "from_the_edge_when_undoped_eV": 0.16, "change_eV": null}, {"band": "conduction", "at": "0.94 of the way from Γ to M", "from_the_edge_when_undoped_eV": 0.352, "change_eV": null}], "impurity_bands_in_the_gap": [{"spin": "majority", "mean_eV": 1.28, "range_eV": [0.82, 1.41], "filled_percent": 88, "on_the_dopant_percent": 22, "on_its_neighbours_percent": 39, "can_hold_electrons": 1}, {"spin": "minority", "mean_eV": 1.54, "range_eV": [1.04, 1.68], "filled_percent": 12, "on_the_dopant_percent": 21, "on_its_neighbours_percent": 37, "can_hold_electrons": 1}], "energies_looked_at_eV": [-1.1, 5.3]}, "LAK, a meta-GGA made for gaps and bonding": {"k_mesh": "5×5×5, through Γ", "spin": "It was started with a moment, and the array's moments are all parallel. An edge's level is the two spins' mean.", "outcome": "It gives no free carriers to the host's bands. The Fermi level lies in a partly filled band of the dopant's own making.", "moment_bohr_magnetons": {"cell": 0.79, "in_the_dopant's_sphere": 0.1, "in_its_neighbours'": 0.16}, "undoped_gap_eV": 1.811, "conduction_edge": {"note": "It isn't well defined, since the dopant spreads its weight over levels that lie well apart.", "split_in_the_majority_spin_between": [{"shift_eV": -1.091, "weight_percent": 18}, {"shift_eV": -0.095, "weight_percent": 43}, {"shift_eV": 0.1, "weight_percent": 17}]}, "valence_edge": {"shift_eV": -0.011, "weight_kept_percent": 97, "on_the_dopant_percent": 0.6, "minority_spin_over_majority_eV": 0.013}, "next_valleys": [{"band": "conduction", "at": "Γ", "from_the_edge_when_undoped_eV": 0.143, "change_eV": null}, {"band": "conduction", "at": "0.94 of the way from Γ to M", "from_the_edge_when_undoped_eV": 0.248, "change_eV": null}], "impurity_bands_in_the_gap": [{"spin": "majority", "mean_eV": 1.19, "range_eV": [0.73, 1.32], "filled_percent": 89, "on_the_dopant_percent": 21, "on_its_neighbours_percent": 37, "can_hold_electrons": 1}, {"spin": "minority", "mean_eV": 1.49, "range_eV": [0.98, 1.64], "filled_percent": 11, "on_the_dopant_percent": 20, "on_its_neighbours_percent": 34, "can_hold_electrons": 1}], "energies_looked_at_eV": [-1.2, 4.7]}, "no_result": {"HSE06": "It wasn't run in this cell."}}, "run_times": ["PBEsol relaxation of a doped cell in VASP, 6 runs (64 atoms): 203 to 597 s each on 8 vCPUs (AMD EPYC, Intel Xeon).", "r²SCAN relaxation of a doped cell in VASP, 2 runs (64 atoms): 1,777 to 5,186 s each on 32 vCPUs (AMD EPYC, Intel Xeon).", "r²SCAN stress of the doped cell in VASP (64 atoms): 3,945 s on 32 vCPUs (Intel Xeon).", "r²SCAN stress of the undoped cell in VASP (64 atoms): 1,414 s on 32 vCPUs (AMD EPYC).", "r²SCAN bands of the doped cell in VASP (64 atoms): 2,597 s on 32 vCPUs (AMD EPYC).", "r²SCAN bands of the undoped cell in VASP (64 atoms): 1,239 s on 32 vCPUs (AMD EPYC).", "TASK bands of the doped cell in VASP (64 atoms): 2,271 s on 32 vCPUs (AMD EPYC).", "TASK bands of the undoped cell in VASP (64 atoms): 2,260 s on 32 vCPUs (Intel Xeon).", "LAK bands of the doped cell in VASP (64 atoms): 2,255 s on 32 vCPUs (Intel Xeon).", "LAK bands of the undoped cell in VASP (64 atoms): 859 s on 32 vCPUs (AMD EPYC)."]}